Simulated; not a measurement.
{"formula": "NbPt12Sn3", "space_group": "P4/mmm", "property": "relaxed structure and formation energy", "method": {"name": "r²SCAN", "program": "our DFT code", "known_error": "On alloys and other crystals with few anions or none in our tests, it missed measured formation enthalpies by 0.05 eV per atom and volumes by 1.5% on average. Its competing phases and elements may have used any of our builds. Put on one zero, their energies agreed within 0.13 meV per atom in nine of ten, but about one magnetic run in fifty ended in another state."}, "notes": ["A learned potential took the relaxation's first steps, and DFT finished it. No distortion of lower symmetry was looked for, except any that an order of spins or orbitals brings, so the crystal may be unstable against one.", "The values with spin–orbit coupling rest on a further run, with no atom moved. All the others leave it out. In our tests on six compounds, our DFT code and VASP differed by 0.01 eV per atom on average in the coupling's effect on the formation energy.", "The hull is built from a list of measured and predicted phases of these elements, in the same method. Most of those were relaxed by a learned potential and then loosely by DFT, which in a few left the potential's cell as it was.", "In our tests the cohesive energies of 22 transition metals missed by 0.4 eV per atom on average, and a compound carries its elements' errors in proportion.", "The states at the Fermi level are averaged over about 0.1 eV.", "A label such as Pt1 counts that element's sites, in the structure's order.", "The formation energy is relative to bcc Nb, fcc Pt and grey Sn.", "Our list of phases has no other structure of this formula, so none was compared.", "r²SCAN puts grey tin, the reference for Sn, about 0.1 eV per atom too far below white tin, the metal (against the real difference in Mehl et al., arXiv:2010.07168). So a metal's formation energy can be about 0.1 eV too high for each Sn atom, as our fit to measured intermetallics also finds, with a wide scatter. That changes its energy above the hull only where elemental Sn is a competing phase."], "structure": {"cell": {"a": 4.006, "c": 16.13}, "sites": [["Nb", "1a", 0, 0, 0], ["Pt", "1c", 0.5, 0.5, 0], ["Pt", "1d", 0.5, 0.5, 0.5], ["Pt", "2h", 0.5, 0.5, 0.2458], ["Pt", "4i", 0, 0.5, 0.1184], ["Pt", "4i", 0, 0.5, 0.374], ["Sn", "1b", 0, 0, 0.5], ["Sn", "2g", 0, 0, 0.2518]], "relaxed_in": "r²SCAN", "before_relaxation": {"source": "a calculated one from the Alexandria database", "space_group": "P4/mmm", "cell": {"a": 4.038, "c": 16.273}, "sites": [["Nb", "1a", 0, 0, 0], ["Pt", "1c", 0.5, 0.5, 0], ["Pt", "1d", 0.5, 0.5, 0.5], ["Pt", "2h", 0.5, 0.5, 0.2457], ["Pt", "4i", 0, 0.5, 0.1185], ["Pt", "4i", 0, 0.5, 0.374], ["Sn", "1b", 0, 0, 0.5], ["Sn", "2g", 0, 0, 0.2515]]}}, "values": {"formation_energy_eV_per_atom": -0.462, "energy_above_hull_meV_per_atom": 13, "cohesive_energy_eV_per_atom": 5.74, "band_gap_eV": 0.0, "states_at_fermi_level_per_eV_per_atom": 0.29, "unenhanced_sommerfeld_coefficient_mJ_per_K2_per_mol_of_atoms": 0.68, "density_g_per_cm3": 17.9, "volume_Å3_per_atom": 16.18, "magnetic_order": "none", "formation_energy_with_spin_orbit_eV_per_atom": -0.426, "band_gap_with_spin_orbit_eV": 0.0, "states_at_fermi_level_with_spin_orbit_per_eV_per_atom": 0.3, "dimensions_of_bonding": 3, "is_polar": false, "nearest_neighbours_Å": {"Nb–Pt": 2.77, "Pt–Pt": 2.77, "Pt–Sn": 2.81}, "neighbours": {"Nb": "12 Pt (8 at 2.77 and 4 at 2.83 Å) [cuboctahedron]", "Pt1": "8 Pt at 2.77 Å and 4 Nb at 2.83 Å [cuboctahedron]", "Pt2, Pt3 and Pt5": "4 Sn at 2.81 to 2.85 Å and 8 Pt at 2.83 to 2.88 Å [cuboctahedron]", "Pt4": "2 Nb at 2.77 Å, 8 Pt (2 at 2.77, 4 at 2.83 and 2 at 2.87 Å) and 2 Sn at 2.94 Å [cuboctahedron]", "Sn1 and Sn2": "12 Pt at 2.81 to 2.94 Å [cuboctahedron]"}, "lowest_mixture_of_other_formulas": [{"formula": "Pt3Sn", "space_group": "Pm-3m", "share_of_atoms": 0.75, "formation_energy_eV_per_atom": -0.393, "structure_is_from": "the Materials Project"}, {"formula": "NbPt3", "space_group": "Pmmn", "share_of_atoms": 0.25, "formation_energy_eV_per_atom": -0.724, "structure_is_from": "the Materials Project"}], "energy_above_that_mixture_meV_per_atom": 13}, "notes_on_the_results": {"notes": ["No lower state came from starting with parallel or opposed spins."]}, "run_times": {"relaxation_and_ground_state": ["The learned potential PET-MAD, first guess at the structure, which DFT may not use (16 atoms): 10 s on 4 vCPUs (AMD EPYC).", "Our DFT code, r²SCAN single point, 5 runs (16 atoms): from 21 s (243 k-points, light settings) to 38 s (32 k-points, spin-polarised) on 4 vCPUs (Intel Xeon), summing to 2.2 min.", "Our DFT code, r²SCAN single point, 7 runs: from 8 s (16 atoms, 243 k-points, spin-polarised, light settings) to 40 s (32 atoms, 128 k-points, spin-polarised, light settings) on 16 vCPUs, summing to 2.9 min.", "Our DFT code, r²SCAN relaxation (16 atoms, 196 k-points, 5 steps): 8 s on 16 vCPUs (AMD EPYC).", "Our DFT code, r²SCAN single point with band energies (16 atoms, 196 k-points, bands at 103 k-points): 25 s on 16 vCPUs (Intel Xeon).", "Our DFT code, r²SCAN single point with density of states (16 atoms, 98 k-points, 784-point k-mesh for the density of states): 10 s on 16 vCPUs (AMD EPYC).", "Our DFT code, r²SCAN+SOC single point with density of states (16 atoms, 98 k-points, 784-point k-mesh for the density of states): 88 s on 16 vCPUs (Intel Xeon).", "Together these used 90 vCPU-minutes."]}}